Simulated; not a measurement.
{"formula": "NaYCdF6", "space_group": "P3", "property": "effective masses", "method": {"name": "r²SCAN without spin–orbit coupling or phonons, as the bare bands' conductivity masses, averaged over each edge's carriers at 300 K", "program": "The DFT code and BoltzTraP2 26.3.1", "known_error": "We have no test on bands as narrow as its holes', whose masses depend strongly on the functional, and whose real carriers often hop as small polarons, while in our tests the electrons' masses of 12 semiconductors were 8% off HSE06's."}, "notes": ["A carrier's mass is the harmonic mean over directions.", "The distance to the next band is the least at one k-point, among the states within 0.1 eV of the edge.", "Coordinates of k are in the reciprocal axes of the conventional cell.", "The remaining notes are on the crystal's structure and ground state.", "The gap of a halide in r²SCAN is typically 25 to 35% too narrow, by our tests."], "values": {"electron_mass_mₑ": 0.61, "electron_masses_by_direction_mₑ": {"in the ab plane": 0.64, "along c": 0.55}, "electron_density_of_states_mass_mₑ": 0.6, "effective_density_of_conduction_states_at_300_K_per_cm3": 1.2e+19, "conduction_bottom_at": "Γ", "distance_to_the_next_conduction_band_eV": 3.09, "hole_mass_mₑ": 10, "hole_masses_by_direction_mₑ": {"in the ab plane": 20, "along c": 5.2}, "hole_density_of_states_mass_mₑ": 22, "effective_density_of_valence_states_at_300_K_per_cm3": 2.6e+21, "valence_top_at": "near k = (0, 0, 0.36)", "distance_to_the_next_valence_band_eV": 0.0}, "structure": {"cell": {"a": 5.941, "c": 3.527}, "sites": [["Na", "1a", 0, 0, 0], ["Y", "1b", "1/3", "2/3", 0.3118], ["Cd", "1c", "2/3", "1/3", 0.8008], ["F", "3d", 0.091, 0.4008, 0.8094], ["F", "3d", 0.3802, 0.3075, 0.3049]], "relaxed_in": "r²SCAN", "starting_structure": "a calculated one, made by putting other elements into a structure from the Materials Project or the Crystallography Open Database and relaxing it with the learned potential PET-OMat"}, "ground_state": {"method": "r²SCAN", "program": "dft", "energy_above_hull_meV_per_atom": 0, "magnetic_order": "none"}, "run_times": {"this_property": ["r²SCAN single point with band energies, 3 runs (9 atoms, 112 k-points): from 6 s (bands at 1 k-point) to 13 s (bands at 127 k-points) on 4 vCPUs (AMD EPYC), summing to 31 s.", "r²SCAN single point with band energies, 3 runs (9 atoms, 112 k-points): from 5 s (bands at 320 k-points) to 18 s (bands at 304 k-points) on 16 vCPUs, summing to 34 s.", "BoltzTraP2, band interpolation and Boltzmann transport (9 atoms, 7 bands, 483 irreducible k-points): 9 s on 4 vCPUs (Intel Xeon).", "Together these used 12 vCPU-minutes."]}}